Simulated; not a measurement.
{"formula": "Ca2AlRhO6", "space_group": "P2_1/c", "property": "electric field gradients and quadrupole couplings", "method": {"name": "r²SCAN", "program": "dft", "known_error": "In our tests on 74 crystals, none a known magnet or with a U, 83 quadrupole couplings lay typically 10% from the measured ones, but small ones can be far off, and in four salts with nearly degenerate d orbitals Fe's Mössbauer splittings were mostly 1.6 to 3 times too large."}, "notes": ["The gradients are for atoms at rest. Vzz is the tensor's principal value of largest size. A coupling is the size of eQVzz/h, for the isotope's tabulated quadrupole moment Q (Stone, IAEA, INDC(NDS)-0833, 2021). A site's number counts its element's sites in the structure's order.", "The gradients are those of the magnetic state, whose order, uneven filling of the orbitals or slight distortion can give a site a gradient or an asymmetry that the structure's symmetry forbids. Where it makes a site's atoms differ, the largest is given. An NQR line leaves out the hyperfine field of that order, which would split it.", "The remaining notes are on the crystal's structure and ground state.", "Without a U, r²SCAN can turn an insulating oxide or halide with moments into a metal.", "r²SCAN can give a metal moments that are too large, or that the real one lacks, and can choose the wrong order."], "caution": "Some of these results are doubtful; see the notes after them.", "structure": {"cell": {"a": 5.297, "b": 5.363, "c": 9.189, "beta": 125.19}, "sites": [["Ca", "4e", 0.2577, 0.0426, 0.749], ["Al", "2a", 0, 0, 0], ["Rh", "2d", 0.5, 0, 0.5], ["O", "4e", 0.1712, 0.0147, 0.2457], ["O", "4e", 0.2431, 0.7139, 0.0387], ["O", "4e", 0.3262, 0.2059, 0.0389]], "relaxed_in": "r²SCAN", "starting_structure": "a calculated one from the Alexandria database"}, "values": {"sites": {"Ca": {"Vzz_1e21_V_per_m2": -2.11, "asymmetry": 0.71, "isotope": "43Ca", "quadrupole_coupling_size_MHz": 2.08, "highest_NQR_line_MHz": 0.422}, "Al": {"Vzz_1e21_V_per_m2": -0.18, "asymmetry": 0.32, "Vzz_axis": "towards a neighbouring O", "isotope": "27Al", "quadrupole_coupling_size_MHz": 0.645, "highest_NQR_line_MHz": 0.19}, "Rh": {"Vzz_1e21_V_per_m2": 1.47, "asymmetry": 0.63}, "O1": {"Vzz_1e21_V_per_m2": 8.99, "asymmetry": 0.13, "isotope": "17O", "quadrupole_coupling_size_MHz": 5.56, "highest_NQR_line_MHz": 1.66}, "O2": {"Vzz_1e21_V_per_m2": 9.05, "asymmetry": 0.19, "isotope": "17O", "quadrupole_coupling_size_MHz": 5.6, "highest_NQR_line_MHz": 1.67}, "O3": {"Vzz_1e21_V_per_m2": 9.0, "asymmetry": 0.22, "isotope": "17O", "quadrupole_coupling_size_MHz": 5.57, "highest_NQR_line_MHz": 1.66}}}, "ground_state": {"method": "r²SCAN", "program": "dft", "energy_above_hull_meV_per_atom": 24, "magnetic_order": "ferromagnetic"}, "notes_on_the_results": {"notes": ["By Löwdin's projections, Al's p orbital along the axis of Vzz holds 0.46 electrons, and the two across it 0.45 each on average. These counts move charge from anions to cations, so they compare only between sites with like neighbours, and to about 0.03 electron. In our tests an imbalance of under 0.2 electron followed the gradient poorly.", "At Ca, Rh, O1, O2 and O3, a coarser mesh of k-points may change the gradient by up to a quarter, or by 0.04 × 10²¹ V/m² where it is small.", "The remaining notes are on the crystal's structure and ground state.", "The ground state leaves out spin–orbit coupling, which is strong on Rh, and can change or remove the moments, and with them the order and any gap."]}, "run_times": {"this_property": ["r²SCAN single point with electric field gradients, 2 runs (20 atoms, spin-polarised): 40 s (420 k-points) and 90 s (864 k-points) on 16 vCPUs (AMD EPYC).", "r²SCAN single point (20 atoms, 480 k-points, spin-polarised): 75 s on 16 vCPUs (AMD EPYC).", "Together these used 55 vCPU-minutes."]}}